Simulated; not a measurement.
{"formula": "CrSi", "space_group": "P2_13", "property": "relaxed structure and ground state", "method": {"name": "revPBE+D3", "program": "dft", "in_general": "The crystal is relaxed with density functional theory in a plane-wave PAW code, using revPBE+D3, with spin. That is revPBE, a GGA functional, with the D3(BJ) correction for dispersion forces. DFT starts from a learned potential's guess (PET-MAD or PET-OMat) where that lies near the starting structure, and from the starting structure too where the guess goes far. A few collinear magnetic orders are tried wherever a moment survives, and the relaxation keeps the starting symmetry unless such an order lowers it. All this is at 0 K, for perfectly ordered crystals, without zero-point energy, spin–orbit coupling or a Hubbard U."}, "values": {"volume_Å3_per_atom": 11.49, "density_g_per_cm3": 5.79, "formation_energy_eV_per_atom": -0.461, "band_gap_eV": 0.0, "magnetic_order": "none"}, "structure": {"cell": {"a": 4.513}, "sites": [["Cr", "4a", 0.1114, 0.1114, 0.1114], ["Si", "4a", 0.4019, 0.4019, 0.4019]], "relaxed_in": "revPBE+D3", "starting_structure": "a measured one from the Crystallography Open Database", "before_relaxation": {"space_group": "P2_13", "cell": {"a": 4.62}, "sites": [["Cr", "4a", 0.114, 0.114, 0.114], ["Si", "4a", 0.404, 0.404, 0.404]]}}, "measured": ["Measured at an unlisted temperature: a = 4.620 Å (Arkiv foer Kemi, Mineralogi och Geologi, A 11, 1, 1934; COD 1010034). Cells that old were often given in kX units, and so may be 0.2% too short. The relaxed volume is 6.8% smaller. In the measured cell, the relaxed fractional coordinates put every atom within 0.03 Å of its measured place."], "notes_on_the_results": {"notes": ["Relaxed CrSi: space group P2_13, 8 atoms in the primitive cell, 11.49 Å³ per atom, 5.79 g/cm³", "Neighbours: Cr has 7 Si (1 at 2.27, 3 at 2.39 and 3 at 2.50 Å) and 6 Cr at 2.77 Å. Si has 7 Cr (1 at 2.27, 3 at 2.39 and 3 at 2.50 Å). The shortest Si–Si distance is 2.78 Å.", "Formation energy: −0.461 eV per atom, from antiferromagnetic bcc Cr (space group Im-3m) and Si (space group Fd-3m).", "Magnetism: no moments. No lower state came from starting with parallel or opposed spins.", "Band gap (revPBE+D3): none, so it is a metal. The density of states at the Fermi level, averaged over about 0.1 eV, is 1.03 per eV per atom."]}, "run_times": {"this_calculation": ["revPBE+D3 single point, 10 runs: from 4 s (8 atoms, 5×5×5 k-mesh, spin-polarised) to 22 s (16 atoms, 6×6×6 k-mesh, spin-polarised, light settings) on 4 vCPUs (AMD EPYC), summing to 94 s.", "revPBE+D3 single point, 8 runs (16 atoms, spin-polarised, light settings): from 6 s (6×6×6 k-mesh) to 12 s (216 k-points) on 16 vCPUs (AMD EPYC), summing to 68 s.", "revPBE+D3 relaxation, 3 runs (8 atoms, 432 k-points): from 6 s (5 steps) to 15 s (spin-polarised, 8 steps) on 4 vCPUs (AMD EPYC), summing to 35 s.", "revPBE+D3 relaxation, 2 runs (8 atoms, 432 k-points, spin-polarised, 8 steps): 22 to 24 s each on 16 vCPUs (AMD EPYC).", "revPBE+D3 single point with band energies (8 atoms, 432 k-points, bands at 162 k-points): 6 s on 4 vCPUs (AMD EPYC).", "s-dftd3, D3 dispersion energies at several volumes (8 atoms): 1 s on 4 vCPUs (Intel Xeon).", "Together these used 39 vCPU-minutes."]}}